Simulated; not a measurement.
{"formula": "Ti5S4", "space_group": "I4/m", "property": "Bader charges", "method": {"name": "r²SCAN, with Bader's analysis of the density", "program": "our DFT code", "known_error": "In our tests on over 100 crystals, our DFT code's and VASP's mean charges of an element differed by 0.01 e in the median, and by about 0.3 e at most, in perchlorates, where our DFT code's match a calculation with all the electrons."}, "notes": ["Sites are numbered by element in the order of the structure's list, and are given only where an element's atoms differ by 0.05 e or more.", "A Bader charge is not an oxidation state: in a salt it's usually smaller, and in an alloy it also counts how the atoms share the space.", "Our own script averages the atoms' charges, and gives any maximum of the density on a bond between two like atoms of a non-metal or metalloid to those atoms.", "Electrons between the atoms, as in an electride, count as an atom's unless the density has a maximum there."], "structure": {"cell": {"a": 9.378, "c": 3.366}, "sites": [["Ti", "2a", 0, 0, 0], ["Ti", "8h", 0.301, 0.3739, 0], ["S", "8h", 0.063, 0.2624, 0]], "relaxed_in": "r²SCAN", "starting_structure": "a calculated one from the Open Quantum Materials Database"}, "values": {"mean_charges_e": {"Ti": 1.16, "S": -1.45}, "charges_of_unlike_sites_e": {"Ti1": 0.84, "Ti2": 1.24}, "mean_basin_volumes_Å3": {"Ti": 10.9, "S": 23.3}}, "ground_state": {"method": "r²SCAN", "program": "our DFT code", "energy_above_hull_meV_per_atom": 84, "magnetic_order": "none"}, "run_times": {"this_property": ["Our DFT code, r²SCAN single point with Bader charges (9 atoms, 648 k-points): 27 s on 4 vCPUs (AMD EPYC)."]}}